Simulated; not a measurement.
{"formula": "Ho2Au", "space_group": "Pnma", "property": "optical response and colour of a metal", "method": {"name": "r²SCAN", "program": "our DFT code", "known_error": "In our tests on 21 metals, its reflectance near 633 nm missed the measured one by 4 percentage points in the median, but by 19 to 28 in copper, TiN and AuAl₂, and in an earlier test by 38 in VN."}, "notes": ["The spectrum is that of independent particles, without local fields or spin–orbit coupling. The free electrons' damping isn't calculated, but taken as 0.1 eV. The transitions between bands are smeared by 0.1 eV, and their lifetimes, which would smooth peaks and dips, are left out.", "A reflectance is a flat surface's at normal incidence, and the colour is that of its mirror reflection in daylight. They and ε are means over polarisations. The film is free-standing and has that mean ε, and the sunlight is AM1.5G. The sphere is far smaller than the wavelength, and a value for a range is a mean over photon energy.", "r²SCAN puts the filled d bands of Au too high, so any transitions from them begin too low, in a true metal by some tenths of an eV. The 4f electrons of Ho are held in the core, so every transition from or to them is missing.", "The lowest plasmon is taken as the first energy at which ε₁ rises through zero with an ε₂ under 2, or under 5 if that zero is sharp. The strongest peak of energy loss can lie far higher. Over 8 eV ε₁ often grazes zero, so the plasmon can be many eV wide, and another zero could have counted. Its energy hasn't been tested against measurement.", "The remaining notes are on the crystal's structure and ground state.", "Ho is calculated as trivalent, with its 4f electrons held in the core, so their moment and levels are left out. Its PAW file is pslibrary's, regenerated with an added f projector that was set by agreement with VASP.", "The ground state's values with spin–orbit coupling are our DFT code's without it, plus the changes that VASP finds in r²SCAN, since our DFT code can't add it with our PAW files that hold 4f electrons in the core."], "values": {"unscreened_plasma_energy_of_free_electrons_eV": 2.58, "least_unscreened_plasma_energy_over_polarisations_eV": 2.32, "polarisation_of_plasmon_and_onset": "along a", "lowest_plasmon_eV": 13.09, "interband_onset_eV": null, "reflectance_percent": {"450 nm": 45, "550 nm": 52, "633 nm": 54, "650 nm": 54}, "permittivity_at_633_nm": {"ε1": -0.8, "ε2": 19}, "interband_ε2": {"0.5 eV": 44, "0.75 eV": 27, "1 eV": 24, "1.25 eV": 24, "1.5 eV": 22, "2 eV": 19, "3 eV": 9.5, "5 eV": 5.5}, "plasmonic_quality_−ε1/ε2_at_633_nm": 0.04, "colour_CIELAB": {"L*": 78, "a*": -2, "b*": 7, "C*": 7}, "sunlight_absorbed_by_an_opaque_piece_percent": 47, "daylight_through_a_10_nm_film_percent": 28, "width_of_hyperbolic_range_eV": 0.0, "absorption_of_a_small_sphere_in_water_um2_per_um3": {"400 to 700 nm": 20, "700 to 1350 nm": 5.7}, "mean_interband_ε2_from_800_to_2500_nm": 27}, "structure": {"cell": {"a": 7.036, "b": 4.922, "c": 8.818}, "sites": [["Ho", "4c", 0.0114, 0.25, 0.175], ["Ho", "4c", 0.1482, 0.25, 0.583], ["Au", "4c", 0.2428, 0.25, 0.9037]], "relaxed_in": "r²SCAN", "starting_structure": "a measured one from the Crystallography Open Database"}, "ground_state": {"method": "r²SCAN", "program": "our DFT code", "energy_above_hull_meV_per_atom": 0, "magnetic_order_without_4f_moments": "none"}, "notes_on_the_results": {"notes": ["The free electrons' plasma energy is 2.58 eV (2.8 along a, 2.7 along b and 2.3 along c). The plasmon is given for light polarised along a, where the crystal conducts best. That polarisation's ε₁ first rises through zero at 0.74 eV, but with an ε₂ of 26 that is too damped to count as a plasmon. The lowest zero that is sharp, or has little loss, is the plasmon at 13.09 eV.", "Up to 8 eV, the mean ε₂ of the transitions between bands has a local peak of 6.6 at 6.4 eV. For light polarised along a, the ε₂ of the transitions between bands is already over 1 at 0.3 eV, the lowest energy that is looked at, so no onset is given. A clear window, in which it stays under 1 just above the plasmon, is looked for only where the plasmon lies under 5 eV.", "At 633 nm, by axis, ε is −0.52 + 18i along a, 0.98 + 17i along b and −2.9 + 23i along c. Depending on the polarisation, it reflects 53% along a, 50% along b and 58% along c, a contrast of 8 points.", "The absorption of a small sphere of it in water has no strong, clear peak between 0.5 and 5 eV, but rises to 66 μm² per μm³ by 5 eV. The sphere's plasmon needs ε₁ near −3.5 and a small ε₂.", "From 2.76 eV to 3.83 eV, ε₁ is negative for one polarisation and positive for another, and that is the widest of several such stretches. But to count as hyperbolic it has to be larger in size than ε₂ in both, and no such range is 0.05 eV wide. Within that stretch it comes nearest at 3.32 eV, where ε is −3.2 + 8.7i along a, 2.1 + 9.1i along b and 1.2 + 7.7i along c."]}, "run_times": {"this_property": ["Our DFT code, r²SCAN single point with independent-particle optics (12 atoms, 200 k-points, 125 empty bands): 43 min on 4 vCPUs (AMD EPYC)."]}}